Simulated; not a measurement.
{"formula": "Zr2Ru3Si4", "space_group": "C2/c", "property": "Mössbauer parameters", "of": {"nucleus": "99Ru"}, "method": {"name": "r²SCAN", "program": "dft", "known_error": "In our tests its isomer shifts missed 11 measured ones by 0.06 mm/s on average, of a range of 1.9."}, "notes": ["The parameters are for atoms at rest. Velocities are for the γ ray of 89.4 keV. The coupling is eQVzz, for the excited level's tabulated quadrupole moment Q of +231 mb (Stone, IAEA, INDC(NDS)-0833, 2021). A site's number counts its element's sites in the structure's order.", "The isomer shift is against Ru metal, from the density at the nucleus by a straight line that is fitted to the measured shifts of 11 sites. Four of those are complex ions, which we calculated in salts of our own choice. We haven't compared this nucleus's calculated couplings with measured ones.", "Where the asymmetry is near 1, the signs and Vzz's axis say little."], "values": {"sites": {"Ru1": {"isomer_shift_mm_per_s": -0.28, "quadrupole_coupling_mm_per_s": 0.37, "Vzz_1e21_V_per_m2": 4.74, "asymmetry": 0.95, "Vzz_axis": "at 82° to its shortest bond (to Si)"}, "Ru2": {"isomer_shift_mm_per_s": -0.48, "quadrupole_coupling_mm_per_s": -0.16, "Vzz_1e21_V_per_m2": -2.12, "asymmetry": 0.89, "Vzz_axis": "at 55° to its shortest bond (to Si)"}, "Ru3": {"isomer_shift_mm_per_s": -0.29, "quadrupole_coupling_mm_per_s": 0.31, "Vzz_1e21_V_per_m2": 4.03, "asymmetry": 0.28, "Vzz_axis": "at 71° to its shortest bond (to Si)"}}, "mean_isomer_shift_mm_per_s": -0.35}, "structure": {"cell": {"a": 18.972, "b": 5.35, "c": 13.303, "beta": 127.75}, "sites": [["Zr", "8f", 0.0736, 0.127, 0.1485], ["Zr", "8f", 0.1666, 0.3732, 0.8627], ["Ru", "8f", 0.0213, 0.3905, 0.915], ["Ru", "8f", 0.1237, 0.1396, 0.4342], ["Ru", "8f", 0.2379, 0.0897, 0.7205], ["Si", "4e", 0, 0.3699, 0.25], ["Si", "4e", 0, 0.8795, 0.25], ["Si", "8f", 0.1132, 0.3598, 0.6051], ["Si", "8f", 0.1701, 0.2443, 0.065], ["Si", "8f", 0.2356, 0.1235, 0.3961]], "relaxed_in": "r²SCAN", "starting_structure": "a calculated one from the Materials Project"}, "ground_state": {"method": "r²SCAN", "program": "dft", "energy_above_hull_meV_per_atom": 0, "magnetic_order": "none"}, "notes_on_the_results": {"notes": ["By Löwdin's projections, Ru1's d orbitals hold 7.55 electrons, and dxy + dx²−y² − (dxz + dyz)/2 − dz² is +0.01, with z along the axis of Vzz; Ru2's d orbitals hold 7.52 electrons, and dxy + dx²−y² − (dxz + dyz)/2 − dz² is +0.02, with z along the axis of Vzz; Ru3's d orbitals hold 7.50 electrons, and dxy + dx²−y² − (dxz + dyz)/2 − dz² is 0.00, with z along the axis of Vzz. These counts move charge from anions to cations, so they compare only between sites with like neighbours, and to about 0.03 electron. A positive imbalance makes Vzz more positive, but uneven p orbitals, which aren't counted, often outweigh it."]}, "run_times": {"this_property": ["r²SCAN single point with electric field gradients, 2 runs (36 atoms): 41 s (120 k-points) and 47 s (200 k-points) on 16 vCPUs (AMD EPYC).", "r²SCAN single point (36 atoms, 180 k-points): 64 s on 16 vCPUs (AMD EPYC).", "Together these used 41 vCPU-minutes."]}}